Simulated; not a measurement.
{"formula": "RhSbS3", "space_group": "Pnma", "property": "point defect", "of": {"defect": "Yb on Sb's site"}, "method": {"name": "r²SCAN supercell at one k-point, searched from several starting structures in PBEsol, corrected for its size, and set against HSE06's band edges", "program": "VASP 6.6.1, with our DFT code for the band edges and the permittivity, and pydefect 0.10.1 for the correction", "known_error": "Levels of a 4f shell weren't checked against measurement, but in r²SCAN Eu's lay 1.1 and 2.9 eV nearer the valence band, in two crystals, than an empirical model of spectra puts them; formation energies were 0.5 eV off for Schottky and Frenkel pairs, nearly all in halides, and a like calculation of neutral oxygen vacancies was 0.8 eV off."}, "notes": ["Charges from +3 to −1 were calculated, in a supercell of 60 atoms whose images lie 9.5 Å apart. There, at one mean-value k-point, away from Γ, VASP relaxed 14 defect structures with PBEsol, and then, with r²SCAN, the best at each charge that the defect held. A relaxation stops, often at its first step in the second functional, once it is predicted to gain under 4 meV more in the first or 8 meV in the second, and that gain is counted. One that runs out of steps may have up to 50 meV left. The size correction (after Kumagai and Oba) uses a static permittivity of 17 to 46 by axis.", "Only the nearest neighbours are listed, so longer bonds may be left out."], "caution": "Some of these results are doubtful; see the notes after them.", "values": {"stable_charges": null, "transition_levels": null, "formation_energy_with_fermi_level_at_valence_band_top_eV": null, "formation_energy_with_fermi_level_in_mid_gap_eV": null}, "structure": {"cell": {"a": 8.754, "b": 3.666, "c": 12.498}, "sites": [["Rh", "4c", 0.1637, 0.25, 0.048], ["Sb", "4c", 0.0108, 0.25, 0.6697], ["S", "4c", 0.1745, 0.25, 0.4948], ["S", "4c", 0.2989, 0.25, 0.2109], ["S", "4c", 0.4952, 0.25, 0.6014]], "relaxed_in": "r²SCAN", "starting_structure": "a calculated one from the Alexandria database"}, "ground_state": {"method": "r²SCAN", "program": "our DFT code", "energy_above_hull_meV_per_atom": 12, "magnetic_order": "none"}, "notes_on_the_results": {"notes": ["The band edges are HSE06's, by our DFT code, 1.2 eV apart. Aligned by the mean electrostatic potential, HSE06's valence-band top lies 0.34 eV below r²SCAN's, and its conduction-band bottom 0.14 eV above r²SCAN's, whose gap is 0.76 eV with the supercell's settings. These values leave out spin–orbit coupling, which hardly changes the ground state's gap. Unless it is said below, a deep level stays put while those edges move, so its depth changes by that edge's shift.", "The defect's levels aren't settled, since at a charge of +3, +2, +1 and 0 a run didn't finish or didn't settle.", "The study goes on without counting those runs of the defect, so none of the numbers below is settled. That leaves no calculated state at a charge of +3 and +2, though one there may be stable. It may lie far lower, so any formation energy below may be far too high, and any charge beyond those that were calculated is a guess. As the Fermi level rises through the gap, the defect's charge goes from 0 to −1. (0/−1) lies 0.78 eV above the valence-band top and 0.47 eV below the conduction-band bottom: its hole traps itself on a single Yb (one with 8 S neighbours). That comes from the closed shell's own orbital, counted from the band edge, which avoids the self-interaction that spreads such a carrier. This level moves with that edge, so HSE06's shift is no part of its depth. A missing state could only deepen the acceptor level.", "At a charge of −1, it has 6 S at 2.74 to 2.99 Å, where Sb had 4 S at 2.53 to 2.86 Å, and lies 0.4 Å off the site. At a charge of 0 the defect has the trapped hole. 97% of its orbital is on one Yb. The Yb's 8 bonds to S, of 2.74 to 3.42 Å, change by between −0.05 and +0.03 Å.", "Formation energy, not settled: 0.38 eV with the Fermi level in mid-gap (0.38 eV at the valence-band top and −0.08 eV at the conduction-band bottom), under the conditions of growth that favour the defect most, with chemical potentials, counted from the elements at 0 K, of −4.91 eV for Yb and −0.55 eV for Sb, in equilibrium with solid RhSbS₄ from Alexandria, solid RhSbS from the Materials Project, solid RhS₂ (structure by analogy) and solid Yb₈S₁₁ (structure by analogy). Where the energy is below zero, the defect would form until it had moved the Fermi level. These energies put the crystal 12 meV per atom above its competing phases of other formulas, which is within the functional's error, so it is taken as level with them, which narrows the chemical potentials' range or fixes them.", "At a charge of 0 the defect can capture an electron from the conduction-band bottom, which frees 0.47 eV. Its luminescence isn't settled, since its levels aren't, so these numbers are only for information. The atoms then move, by 1.2 amu^½ Å in mass-weighted distance, and give 0.08 eV to phonons, so the emission peaks at 0.39 eV. Of that relaxation, 0.04 eV is the correction for the cell's size, mostly for the ions' polarisation beyond it. The motion and its forces are only those within the cell. They relax too little within the cell for the phonons' energy to be told from noise, but by a classical estimate the band is 0.15 eV wide at half its height at 300 K. As it came, that energy is 26 meV, for a Huang–Rhys factor of 3.0, which is only for information. The two states' parabolas cross 0.49 eV up, which is the classical barrier to capture without light. Any error in HSE06's gap passes into these energies.", "At a charge of +3, +2, +1 and 0 at least one starting structure didn't settle, or rearranged the whole cell, and is left out. Where Yb has a partly filled d or f shell, its levels are less sure, since r²SCAN misplaces such a shell. Spin–orbit coupling is left out, though it is strong in the f shell of Yb.", "The remaining notes are on the crystal's structure and ground state.", "Without spin–orbit coupling, a narrow gap in r²SCAN of a compound of Sb, Te, Hg or Tl can be too wide as well as too narrow."]}, "run_times": {"this_property": ["Our DFT code, r²SCAN single point (20 atoms, 30 k-points): 11 s on 4 vCPUs (Intel Xeon).", "Our DFT code, HSE06 single point with band energies (20 atoms, 48 k-points, bands at 6 k-points): 90 s on 32 vCPUs (AMD EPYC).", "Our DFT code, HSE06 single point (20 atoms, 48 k-points): 70 s on 32 vCPUs (AMD EPYC).", "Our DFT code, r²SCAN single point with band energies (20 atoms, 48 k-points, bands at 4 k-points): 37 s on 4 vCPUs (Intel Xeon).", "Our DFT code, r²SCAN DFPT Γ-point phonons, permittivity and Born charges with their ground state (20 atoms, 60 k-points, further k-points of its own for the field's response): 1.9 min on 16 vCPUs (AMD EPYC).", "pydefect, finite-size charge corrections, 19 runs: 2 to 4 s each on 4 vCPUs, summing to 51 s.", "Its runs, timed or not, include those on the perfect crystal, and any on an element, but not those behind its hull of competing phases."]}}